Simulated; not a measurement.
{"material": "amorphous Si₆₀Mg₄₀ oxynitride with 51% N", "family": "silicate glasses and oxynitrides", "design": {"base": "Si", "second": "Mg", "second_percent": 40, "third": null, "third_percent": 0, "fourth": null, "fourth_percent": 0, "nitrogen": 51}, "nominal_atomic_percent": {"Mg": 17.58, "N": 28.58, "O": 27.46, "Si": 26.37}, "method": "One cell of this glass, which learned potentials quenched from the melt and DFT then relaxed. One cell's values scatter about the glass's. Springs kept the hot anions from pairing. So fast a quench leaves more disorder than a real glass has, and the composition may really crystallise or unmix. VASP then calculated the cells in r²SCAN+rVV10 at one k-point, without spin. A cell counts as relaxed if no force is over 0.15 eV/Å. A learned potential proposes how the ions follow a strain or a field, and directions in which it slides are pinned. That can leave one cell's modulus a fifth too high. The moduli are Voigt's averages, an upper bound. Neighbours are counted within 1.32 times the cation's usual distance to its three nearest anions, and their means are over the cations. The mean bond length averages each kind of bond's median. The formation energy is from the elements' crystals and molecules, whose runs had their own cutoff and k-meshes, with no correction. The electrons' responses are plain r²SCAN's. The spectrum is of independent electrons on a finer mesh, with the empty bands raised by HSE06's shift. Tauc's line is fitted where α is 30,000 to 200,000 per cm, and no gap is given where it ends well below the cells' lowest transitions. The index is at 633 nm, from ε∞ in a finite field, with that spectrum's dispersion.", "check_against_measurements": {"summary": "Against measurements on dense films and bulk glasses of oxides and oxynitrides, this method's mean error, and its root-mean-square error in a change, were: density 1% low and 5% (45 cases); Young's modulus 18% low and 21% (29 cases); index 1% high and 3% (34 cases); dielectric constant κ 3% low and 37% (76 cases); Tauc gap 13% low and 23% (31 cases, and 1 with no value). Over amorphous materials of all sorts, they were 1% high and 2% for 50 bond lengths, and 1% high and 13% for 53 coordination numbers. No formation energy or thermal conductivity was compared.", "properties": {"density": {"bar": "met", "least_change_taken_as_resolved": "12%"}, "Young's modulus": {"bar": "missed, with an error in a change of 21% (23% among films), against a bar of 11% and 64% for predicting no change", "least_change_taken_as_resolved": "26%"}, "refractive index": {"bar": "missed, with an error in a change of 4.1% among films, against a bar of 3.5% and 19% for predicting no change", "least_change_taken_as_resolved": "7%"}, "dielectric constant κ": {"bar": "missed, with an error in a change of 37% (45% among films), against a bar of 15% and 90% for predicting no change", "least_change_taken_as_resolved": "45%"}, "Tauc gap": {"bar": "missed, with an error in a change of 23%, against a bar of 9% and 39% for predicting no change", "least_change_taken_as_resolved": "26%"}, "mean bond length": {"bar": "missed, with an error in a change of 2.7% among films, against a bar of 2% and 22% for predicting no change", "least_change_taken_as_resolved": "4%"}, "mean coordination number": {"bar": "missed, with an error in a change of 13% (15% among films), against a bar of 10% and 69% for predicting no change", "least_change_taken_as_resolved": "17%"}}}, "atoms_in_the_cell": {"Mg": 17, "N": 28, "O": 27, "Si": 26}, "density_g_per_cm3": 2.9, "youngs_modulus_gpa": 156.329, "mean_coordination": 4.256, "mean_bond_length_angstrom": 1.859, "formation_energy_ev_per_atom": -2.041, "static_dielectric_constant": 9.731, "refractive_index": 1.807, "tauc_gap_ev": 5.179, "bulk_modulus_gpa": 108.922, "shear_modulus_gpa": 61.996, "electronic_dielectric_constant": 3.192, "hse06_gap_between_levels_at_gamma_ev": 4.565, "failures": [], "structure_from_the_learned_potential": {"cubic_cell_side_angstrom": 10.423, "positions_angstrom": {"Mg": [[2.335, 9.584, 0.242], [4.309, 4.17, 2.924], [4.844, 1.666, 4.744], [4.464, 7.444, 4.591], [0.863, 4.3, 7.176], [1.582, 7.508, 7.167], [3.743, 6.701, 1.155], [8.328, 6.662, 4.291], [7.754, 8.92, 1.759], [2.285, 5.309, 9.371], [3.405, 1.382, 1.91], [2.41, 0.318, 4.359], [8.804, 2.781, 8.395], [6.656, 9.392, 4.559], [9.783, 1.814, 3.03], [7.197, 5.42, 7.734], [5.334, 2.688, 8.016]], "N": [[3.375, 7.989, 2.876], [3.228, 5.775, 7.383], [7.235, 4.811, 5.81], [4.262, 9.684, 0.761], [10.275, 8.602, 6.736], [6.851, 8.851, 10.338], [7.034, 6.031, 0.155], [8.59, 7.289, 8.709], [4.992, 9.777, 8.333], [5.378, 4.645, 8.839], [7.549, 9.441, 7.31], [9.787, 6.019, 0.524], [9.14, 0.46, 5.658], [9.851, 9.763, 9.076], [1.829, 4.479, 5.203], [4.548, 5.426, 4.778], [3.252, 2.568, 3.532], [9.634, 10.361, 1.658], [9.703, 3.107, 6.562], [0.858, 1.682, 4.568], [0.738, 9.124, 3.991], [8.862, 1.801, 10.147], [5.95, 3.362, 3.738], [0.933, 6.485, 3.087], [5.988, 7.153, 8.142], [9.67, 5.42, 5.001], [1.18, 0.852, 9.848], [2.455, 7.195, 5.33]], "O": [[3.149, 2.551, 0.428], [0.643, 6.069, 8.411], [8.263, 7.129, 2.386], [7.271, 1.825, 7.579], [6.008, 8.79, 2.83], [6.166, 0.972, 10.392], [2.262, 9.498, 8.202], [3.495, 0.281, 6.065], [8.809, 4.697, 8.666], [8.022, 4.586, 2.258], [5.52, 8.433, 5.822], [4.986, 3.116, 6.181], [6.465, 0.668, 5.367], [1.674, 3.489, 8.82], [7.675, 1.938, 2.117], [6.679, 3.375, 0.264], [8.585, 3.005, 4.173], [0.937, 8.297, 1.221], [0.657, 3.789, 3.112], [3.464, 1.516, 8.464], [4.809, 5.043, 1.263], [4.242, 0.145, 3.386], [1.877, 0.104, 2.074], [8.457, 8.588, 4.549], [0.852, 1.062, 7.183], [2.01, 5.871, 0.768], [3.794, 6.79, 9.658]], "Si": [[5.862, 4.752, 0.051], [3.101, 5.598, 5.696], [7.38, 1.942, 0.466], [5.978, 8.706, 7.35], [1.9, 7.712, 3.834], [0.833, 10.394, 8.355], [1.813, 3.026, 4.133], [10.331, 1.64, 5.956], [3.591, 0.068, 7.638], [4.473, 9.269, 2.421], [9.622, 5.994, 9.198], [8.262, 5.907, 1.343], [8.763, 4.079, 5.48], [5.55, 9.892, 10.061], [7.414, 3.283, 3.045], [0.581, 9.591, 2.293], [7.582, 0.613, 6.532], [9.781, 9.258, 5.246], [0.746, 6.598, 1.385], [9.881, 0.513, 10.414], [2.314, 2.195, 9.561], [5.72, 4.218, 5.223], [4.553, 6.115, 8.395], [7.057, 7.41, 9.554], [9.033, 8.756, 7.924], [0.592, 5.149, 4.085]]}}, "structure_relaxed_by_dft": {"cubic_cell_side_angstrom": 10.406, "positions_angstrom": {"Mg": [[2.324, 9.595, 0.235], [4.301, 4.156, 2.924], [4.83, 1.652, 4.754], [4.482, 7.419, 4.544], [0.869, 4.302, 7.163], [1.618, 7.495, 7.173], [3.732, 6.68, 1.16], [8.26, 6.641, 4.318], [7.746, 8.9, 1.752], [2.29, 5.282, 9.365], [3.422, 1.391, 1.888], [2.414, 0.344, 4.317], [8.812, 2.771, 8.385], [6.651, 9.377, 4.537], [9.784, 1.837, 3.017], [7.188, 5.416, 7.727], [5.345, 2.676, 8.01]], "N": [[3.367, 7.983, 2.859], [3.219, 5.779, 7.373], [7.215, 4.805, 5.802], [4.256, 9.692, 0.747], [10.307, 8.654, 6.777], [6.843, 8.845, 10.312], [7.015, 6.023, 0.162], [8.569, 7.259, 8.678], [4.988, 9.766, 8.3], [5.371, 4.638, 8.819], [7.542, 9.419, 7.285], [9.76, 6.016, 0.533], [9.125, 0.469, 5.642], [9.811, 9.733, 9.094], [1.82, 4.478, 5.19], [4.539, 5.408, 4.763], [3.245, 2.555, 3.522], [9.611, 10.345, 1.667], [9.696, 3.109, 6.553], [0.86, 1.687, 4.563], [0.735, 9.118, 3.995], [8.866, 1.818, 10.151], [5.936, 3.334, 3.739], [0.923, 6.484, 3.087], [5.981, 7.142, 8.122], [9.642, 5.423, 5.003], [1.177, 0.825, 9.807], [2.457, 7.185, 5.315]], "O": [[3.137, 2.544, 0.406], [0.646, 6.063, 8.409], [8.211, 7.106, 2.407], [7.275, 1.825, 7.569], [5.999, 8.765, 2.813], [6.153, 0.988, 10.347], [2.267, 9.459, 8.171], [3.485, 0.283, 6.035], [8.791, 4.677, 8.667], [8.016, 4.554, 2.252], [5.512, 8.412, 5.795], [4.972, 3.103, 6.183], [6.454, 0.663, 5.356], [1.645, 3.475, 8.799], [7.647, 1.903, 2.121], [6.666, 3.371, 0.281], [8.571, 2.995, 4.173], [0.941, 8.29, 1.222], [0.64, 3.787, 3.1], [3.445, 1.502, 8.435], [4.794, 5.026, 1.263], [4.25, 0.153, 3.368], [1.879, 0.121, 2.074], [8.453, 8.557, 4.588], [0.838, 1.061, 7.182], [2.002, 5.856, 0.77], [3.795, 6.778, 9.651]], "Si": [[5.848, 4.742, 0.049], [3.097, 5.594, 5.683], [7.372, 1.941, 0.464], [5.971, 8.691, 7.325], [1.899, 7.712, 3.828], [0.799, 10.315, 8.303], [1.81, 3.028, 4.117], [10.319, 1.646, 5.946], [3.58, 0.06, 7.61], [4.464, 9.26, 2.401], [9.604, 5.979, 9.19], [8.238, 5.89, 1.353], [8.748, 4.074, 5.481], [5.543, 9.882, 10.029], [7.396, 3.257, 3.043], [0.58, 9.589, 2.299], [7.578, 0.611, 6.517], [9.778, 9.255, 5.259], [0.741, 6.589, 1.388], [9.871, 0.514, 10.403], [2.294, 2.174, 9.525], [5.705, 4.199, 5.214], [4.546, 6.109, 8.38], [7.04, 7.397, 9.541], [9.011, 8.743, 7.931], [0.579, 5.153, 4.087]]}}, "run_times": ["melt and quench on the learned potential PET-MAD-S 1.6 (with VASP's single points, to correct its pressure), 6 runs (98 to 104 atoms): 3,058 to 5,077 s each on 4 vCPUs (AMD EPYC, Intel Xeon).", "r²SCAN+rVV10 relaxation in VASP, 6 runs (98 to 104 atoms): 166 to 417 s each on 16 vCPUs (AMD EPYC, Intel Xeon).", "r²SCAN response to a field in VASP, 4 runs (98 to 104 atoms): 416 to 719 s each on 16 vCPUs (AMD EPYC, Intel Xeon).", "r²SCAN+rVV10 force constants in VASP, 4 runs (98 to 104 atoms): 332 to 671 s each on 16 vCPUs (AMD EPYC, Intel Xeon).", "r²SCAN+rVV10 elastic constants in VASP, 6 runs (98 to 104 atoms): 527 to 934 s each on 16 vCPUs (AMD EPYC, Intel Xeon).", "HSE06 levels in VASP, 4 runs (98 to 104 atoms): 94 to 136 s each on 16 vCPUs (AMD EPYC, Intel Xeon).", "r²SCAN optical spectrum in VASP, 4 runs (98 to 104 atoms): 289 to 702 s each on 16 vCPUs (AMD EPYC, Intel Xeon)."]}